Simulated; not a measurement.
{"formula": "La2InO2", "space_group": "I4/mmm", "property": "band gap and magnetic moments under pressure", "method": {"name": "r²SCAN, from cells of slightly less and more volume with the shape and atoms relaxed, at 0 K", "program": "dft", "known_error": "In our tests of r²SCAN on nine mostly stiff crystals without moments, the gap's dE/d ln V was on average 1.0 eV from the measured one and its dE/dP 7 meV per GPa, though a soft crystal's error per GPa can be many times that, and those tests say nothing of a magnet's slopes."}, "notes": ["The remaining notes are on the crystal's structure and ground state.", "r²SCAN can choose the wrong magnetic order, or give one to a crystal that really has none."], "caution": "Some of these results are doubtful; see the notes after them.", "structure": {"cell": {"a": 4.119, "c": 14.016}, "sites": [["La", "4e", 0, 0, 0.3352], ["In", "2a", 0, 0, 0], ["O", "4d", 0, 0.5, 0.25]], "relaxed_in": "r²SCAN", "starting_structure": "a calculated one from the Alexandria database"}, "values": {"gap_slope_with_pressure_meV_per_GPa": 17.1, "gap_slope_with_log_volume_eV": -0.94, "least_direct_gap_slope_with_log_volume_eV": -0.34, "log_moment_slope_with_log_volume": 0.05, "hydrostatic_bulk_modulus_GPa": 54.8}, "ground_state": {"method": "r²SCAN", "program": "dft", "energy_above_hull_meV_per_atom": 20, "band_gap_eV": 0.19, "magnetic_order": "antiferromagnetic"}, "notes_on_the_results": {"notes": ["With 1% less and more volume (steps of 0.01 in ln V), and the shape and atoms relaxed, in the same magnetic order, the pressure changes by +0.57 and −0.53 GPa, which is a bulk modulus of 54.8 GPa. Each 1% of volume changes a by 0.26% and c by 0.49%.", "The r²SCAN gap changes by +8 meV when squeezed and by −10 meV when stretched, so dE/d ln V is −0.94 eV and dE/dP is 17.1 meV per GPa.", "The least direct gap changes by +3 meV when squeezed and by −4 meV when stretched, so its dE/d ln V is −0.34 eV and its dE/dP is 6.2 meV per GPa.", "The integral of the spin density's size, which is 0.30 μB per atom, changes by −0.05% when squeezed and by +0.04% when stretched, so d ln m/d ln V is 0.05.", "A slope of under 1 eV in the volume is within the method's error, so even its sign is unsure.", "The remaining notes are on the crystal's structure and ground state.", "In r²SCAN, a gap as narrow as this crystal's is often half the real one, or less."]}, "run_times": {"this_property": ["r²SCAN relaxation in a fixed cell, 6 runs (10 atoms, 160 k-points, spin-polarised): from 9 s (1 step) to 70 s (3 steps) on 16 vCPUs (AMD EPYC), summing to 2.2 min.", "r²SCAN single point with band energies, 3 runs (10 atoms, 160 k-points, bands at 116 k-points, spin-polarised): 17 to 18 s each on 16 vCPUs (AMD EPYC), summing to 53 s.", "Together these used 50 vCPU-minutes."]}}